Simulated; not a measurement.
{"formula": "Y4ZnSn3", "space_group": "Pmm2", "property": "electric field gradients and quadrupole couplings", "method": {"name": "r²SCAN", "program": "dft", "known_error": "In our tests on 74 crystals, none a known magnet or with a U, 83 quadrupole couplings lay typically 10% from the measured ones, but small ones can be far off, and in four salts with nearly degenerate d orbitals Fe's Mössbauer splittings were mostly 1.6 to 3 times too large."}, "notes": ["The gradients are for atoms at rest. Vzz is the tensor's principal value of largest size. A coupling is the size of eQVzz/h, for the isotope's tabulated quadrupole moment Q (Stone, IAEA, INDC(NDS)-0833, 2021). A site's number counts its element's sites in the structure's order.", "Spin–orbit coupling is left out, which can move the gradients at and beside Sn. In our tests it moved some heavy elements' by next to nothing, and Bi's in Bi₂Se₃ by over half.", "The gradients are those of the magnetic state, whose order, uneven filling of the orbitals or slight distortion can give a site a gradient or an asymmetry that the structure's symmetry forbids. Where it makes a site's atoms differ, the largest is given. An NQR line leaves out the hyperfine field of that order, which would split it."], "caution": "Some of these results are doubtful; see the notes after them.", "values": {"sites": {"Y1": {"Vzz_1e21_V_per_m2": 0.25, "asymmetry": 0.91}, "Y2": {"Vzz_1e21_V_per_m2": -0.97, "asymmetry": 0.05}, "Y3": {"Vzz_1e21_V_per_m2": 1.02, "asymmetry": 0.38}, "Y4": {"Vzz_1e21_V_per_m2": 2.77, "asymmetry": 0.52}, "Zn": {"Vzz_1e21_V_per_m2": 2.0, "asymmetry": 0.24, "Vzz_axis": "along a", "isotope": "67Zn", "quadrupole_coupling_size_MHz": 5.91, "highest_NQR_line_MHz": 1.75}, "Sn1": {"Vzz_1e21_V_per_m2": -13.7, "asymmetry": 0.45}, "Sn2": {"Vzz_1e21_V_per_m2": -6.84, "asymmetry": 0.02}, "Sn3": {"Vzz_1e21_V_per_m2": -13.7, "asymmetry": 0.26}}}, "structure": {"cell": {"a": 4.269, "b": 4.437, "c": 11.315}, "sites": [["Y", "1a", 0, 0, 0], ["Y", "1b", 0, 0.5, 0.512], ["Y", "1c", 0.5, 0, 0.2823], ["Y", "1d", 0.5, 0.5, 0.7803], ["Zn", "1a", 0, 0, 0.7247], ["Sn", "1b", 0, 0.5, 0.2385], ["Sn", "1c", 0.5, 0, 0.5669], ["Sn", "1d", 0.5, 0.5, 0.0538]], "relaxed_in": "r²SCAN", "starting_structure": "a guess, made by putting other elements into a known structure and scaling its cell"}, "ground_state": {"method": "r²SCAN", "program": "dft", "energy_above_hull_meV_per_atom": 63, "magnetic_order": "ferromagnetic", "kind_of_order_is_decided_in_this_method": false}, "notes_on_the_results": {"notes": ["At Y1, Y2, Y3, Y4, Sn1, Sn2 and Sn3, a coarser mesh of k-points may change the gradient by up to a quarter, or by 0.04 × 10²¹ V/m² where it is small.", "Where the asymmetry is near 1, Vzz's sign and axis say little.", "The remaining notes are on the crystal's structure and ground state.", "The magnetic order is undecided, since a rougher run with opposed spins, which are slight within the atomic spheres, ended near or below parallel spins and wasn't followed up. DFT often gives a metal weak moments that the real one lacks, so this one's may not be real."]}, "run_times": {"this_property": ["r²SCAN single point with electric field gradients, 2 runs (8 atoms, spin-polarised): 1.9 min (880 k-points) and 3.0 min (1,820 k-points) on 16 vCPUs."]}}